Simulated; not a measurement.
{"formula": "Cu4SiP8", "space_group": "I4_1/a", "property": "lattice thermal conductivity", "of": {"temperature_K": 600}, "method": {"name": "the phonons' Boltzmann equation with three-phonon, four-phonon and isotope scattering, and wave-like tunnelling between branches, on forces from r²SCAN", "program": "The DFT code, phono3py 4.13 and FourPhonon 1.3, with our own scripts for the force constants", "known_error": "In our tests near 300 K, some in PBEsol, crystals that were too anharmonic for this method or had imaginary modes came out at 0.3 to 4 times the measured value."}, "notes": ["The crystal is taken as perfectly ordered, and any mixing of its elements on one kind of site, as in a solid solution, would usually lower the conductivity, and greatly if their masses differ widely.", "An element's sites are numbered in the order in which the structure lists them.", "Wavevectors q are in the reciprocal axes of the conventional cell.", "The remaining notes are on the crystal's structure and ground state.", "The gap in r²SCAN is typically 20 to 30% too narrow, by our tests."], "caution": "Some of these results are doubtful; see the notes after them.", "structure": {"origin_choice": 2, "cell": {"a": 12.182, "c": 5.7}, "sites": [["Cu", "16f", 0.0121, 0.0481, 0.6893], ["Si", "4a", 0, 0.25, 0.125], ["P", "16f", 0.0886, 0.1356, 0.3715], ["P", "16f", 0.1536, 0.4776, 0.1041]], "relaxed_in": "r²SCAN", "starting_structure": "a calculated one from the Materials Project"}, "values": {"conductivity_W_per_m_K": null}, "ground_state": {"method": "r²SCAN", "program": "dft", "energy_above_hull_meV_per_atom": 8, "magnetic_order": "none"}, "notes_on_the_results": {"notes": ["The conductivity isn't settled, since at 600 K the calculated widths of its phonons are on average 9.2% of their frequencies, and we trust this perturbation theory only up to 8%. Without four-phonon scattering, whose calculated rates are unsure once they are so high, the mean width would be 4.2%. The fitted force constants give no imaginary phonon.", "The solution itself came to 0.68 W/(m K), as a mean over directions. That and the figures below may be far off, and count as no values. In our tests, crystals that were too anharmonic mostly came out at 0.4 to 0.9 times their measured conductivities, but CuI at 4 times. The force constants were fitted to the forces in 54 randomly displaced supercells, with Born charges found by perturbation theory with r²SCAN.", "By direction, the solution came to 0.61 W/(m K) in the plane of a and b, and 0.81 along c.", "The heat capacity is 2.44 MJ/(m³ K). In displacements as large as classical thermal motion's, the cubic forces are 25% of the harmonic ones. The strongest bonds set that figure, which says little of a loosely held atom. Over all the modes, most of which carry little heat, the phonons' widths are on average 9.2% of their frequencies, and would be 4.2% without four-phonon scattering. Four-phonon collisions make 29% of the scattering of those that carry the heat.", "Half of the heat is carried by phonons below 41 cm⁻¹, and nine tenths below 226, in a spectrum that reaches 518 and whose widest gap runs from 318 to 378. Half is carried by free paths of over 8.8 nm, in modes that hold 0.10% of the heat capacity. Half is carried by phonons that are faster than 3.4 km/s, and half by those that live longer than 3.8 ps. These medians follow whichever modes still carry the heat, so more scattering can raise them.", "By frequency, in steps of 50 cm⁻¹ from zero, the shares of the heat are 55, 20, 5, 6, 5, 2, 1 and 1%, with 5% above 400. By branch, counted from the lowest at each wavevector, the first 6 carry 19, 42, 3, 0, 2 and 4%, and the other 72 together 29%.", "These are the 8 modes with the largest shares of the heat on this mesh of 162 wavevectors, each with its number of equivalent wavevectors, its frequency, speed and lifetime, and their joint share: branch 2 at q = (1/3, 0, 0), ×4, 38 cm⁻¹, 3.9 km/s, 10 ps, 21.5%; branch 1 at q = (0, 0, 1/9), ×2, 27 cm⁻¹, 4.0 km/s, 18 ps, 12.2%; branch 2 at q = (0, 0, 1/9), ×2, 27 cm⁻¹, 4.0 km/s, 18 ps, 12.2%; branch 2 at q = (1/3, 1/3, 0), ×4, 52 cm⁻¹, 3.4 km/s, 2.5 ps, 3.2%; branch 1 at q = (0, 0, 2/9), ×2, 52 cm⁻¹, 3.4 km/s, 4.5 ps, 2.1%; branch 2 at q = (0, 0, 2/9), ×2, 52 cm⁻¹, 3.4 km/s, 4.5 ps, 2.1%; branch 3 at q = (1/3, 0, 0), ×4, 49 cm⁻¹, 4.2 km/s, 0.78 ps, 1.9%; branch 2 at q = (1/3, 0, 1/9), ×8, 43 cm⁻¹, 3.1 km/s, 0.70 ps, 1.4%. The modes nearest Γ also stand for the longer waves that the mesh misses, so their shares, and those of the lowest frequencies, depend on the mesh. The four-phonon rates are sampled at random, so the lifetime and share of a mode that is scattered mostly that way can be far off.", "It would be 48% higher without four-phonon scattering, the same with one isotope of each element, and the same by relaxation times. Tunnelling between modes gives 47% of it, or 0.32 W/(m K), which is left out of the shares of the heat above. Our own correction for the longest sound waves, which phono3py's mesh samples poorly, gives 10% of the conductivity. In grains of 100 nm, whose walls scatter every phonon, it is 0.60 W/(m K), or 88% as much. That includes 0.32 W/(m K) of tunnelling, which was calculated again with the walls' scattering added to the modes' widths. Of the heat in those grains, tunnelling aside, half is carried below 52 cm⁻¹ and nine tenths below 256, and the lowest three branches carry 55%. With tunnelling, the conductivity within such a grain is 0.57 W/(m K) along a, 0.57 along b and 0.68 along c. Tunnelling isn't calculated again for the mean values without four-phonon scattering and with one isotope of each element, but is held at 0.32 W/(m K).", "By the fitted force constants, the lowest optical mode at Γ is 67 cm⁻¹, moving the atoms mostly perpendicular to c, with 92% of its kinetic energy on Cu; and the lowest mode of the waves that double the cell, at q = (1/2, 1/2, 0), is 52 cm⁻¹, moving the atoms mostly perpendicular to c, with 70% of its kinetic energy on Cu and 27% on P (15% on P1 and 12% on P2). A mode can be low because its atoms are heavy, so these shares needn't show which atom is held most loosely.", "At 600 K its phonons are strongly damped. Heat then also shifts their frequencies, which is left out, and can change the value by a third or more.", "A separate calculation of its harmonic spectrum, by frozen waves, found no imaginary mode at its own wavevectors."]}, "run_times": {"this_property": ["Drawing of randomly displaced supercells: 2 s on 4 vCPUs (Intel Xeon).", "r²SCAN single point, 58 runs: from 11 s (78 atoms, 4 k-points) to 73 s (130 atoms, 9 k-points) on 16 vCPUs (AMD EPYC), summing to 25 min.", "r²SCAN DFPT permittivity and Born charges with their ground state (26 atoms, 45 k-points, further k-points of its own for the field's response): 42 s on 16 vCPUs (AMD EPYC).", "phono3py and FourPhonon, phonon Boltzmann transport with three-phonon scattering and randomly sampled four-phonon processes, after a fit of force constants to given forces (26 atoms, 162 three-phonon q-points): 5.6 min on 16 vCPUs (Intel Xeon).", "Together these used 8.3 vCPU-hours."]}}